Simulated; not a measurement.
{"formula": "Mg2SnO4", "space_group": "Pbam", "property": "Seebeck coefficient against doping and temperature", "of": {"carriers": "holes"}, "method": {"name": "Boltzmann equation at a constant relaxation time, on r²SCAN's bands with spin–orbit coupling", "program": "The DFT code and BoltzTraP2 26.3.1", "known_error": "In our only tests with gaps over 1 eV in r²SCAN, on three oxides and TiCoSb, whose gaps reach 2.2 eV, it fell short of all 14 measured coefficients, typically by a third. Our checks add no k-points between the lines that a note describes, so a value can occasionally be off by several times what they show, above all where many bands cross near an edge, as in a supercell."}, "notes": ["Each mass is that of one parabolic band with as many holes and the same conductivity or Seebeck coefficient.", "The values without an axis are for grains of all orientations side by side.", "While one sign of carrier conducts, the coefficient depends on how the relaxation time changes with energy, and not on its length. The second set of values has scattering in proportion to the density of states, which in doped crystals missed measurements by more, nearly always falling short, and sometimes had the wrong sign.", "Doping only moves the Fermi level in the static crystal's bands, which is crude at 10²¹ per cm³. Phonon drag and polarons are left out, and whether the crystal can be so doped or so heated isn't calculated.", "The remaining notes are on the crystal's structure and ground state.", "The gap in r²SCAN is typically 20 to 30% too narrow, by our tests."], "caution": "Some of these results are doubtful; see the notes after them.", "values": {"net_doping_per_cm3": [1e+18, 1e+19, 1e+20, 1e+21], "seebeck_coefficient_microvolt_per_K": {"300 K": [642, 444, 259, 128], "600 K": [781, 583, 387, 209], "900 K": [841, 642, 445, 253]}, "seebeck_coefficient_with_scattering_by_density_of_states_microvolt_per_K": {"300 K": [544, 348, 164, 42], "600 K": [668, 470, 276, 112], "900 K": [744, 546, 349, 167]}, "seebeck_coefficient_by_axis_microvolt_per_K": {"a": {"300 K": [624, 427, 241, 105], "600 K": [757, 558, 363, 190], "900 K": [829, 631, 434, 246]}, "b": {"300 K": [642, 445, 260, 132], "600 K": [783, 585, 390, 210], "900 K": [838, 640, 442, 249]}, "c": {"300 K": [668, 471, 285, 145], "600 K": [802, 604, 407, 222], "900 K": [859, 660, 463, 269]}}, "conductivity_over_relaxation_time_1e18_per_ohm_m_s": {"300 K": [0.015, 0.15, 1.5, 13], "600 K": [0.013, 0.13, 1.3, 12], "900 K": [0.011, 0.11, 1.0, 10]}, "conductivity_over_relaxation_time_by_axis_1e18_per_ohm_m_s": {"a": {"300 K": [0.012, 0.12, 1.2, 8.9], "600 K": [0.0085, 0.085, 0.83, 7.2], "900 K": [0.0065, 0.065, 0.64, 5.9]}, "b": {"300 K": [0.026, 0.26, 2.5, 23], "600 K": [0.022, 0.22, 2.2, 21], "900 K": [0.018, 0.18, 1.8, 18]}, "c": {"300 K": [0.0071, 0.071, 0.73, 7.9], "600 K": [0.0074, 0.074, 0.74, 7.4], "900 K": [0.0067, 0.067, 0.67, 6.6]}}, "fermi_level_below_the_valence_band_top_eV": {"300 K": [-0.12, -0.06, 0.01, 0.1], "600 K": [-0.32, -0.2, -0.08, 0.06], "900 K": [-0.55, -0.37, -0.19, 0.0]}, "conductivity_mass_in_electron_masses": {"300 K": [1.9, 1.9, 1.9, 2.1], "600 K": [2.2, 2.2, 2.2, 2.4], "900 K": [2.7, 2.7, 2.7, 2.8]}, "seebeck_mass_in_electron_masses": {"300 K": [3.1, 3.2, 3.4, 4.9], "600 K": [4.6, 4.6, 4.7, 5.2], "900 K": [4.9, 4.9, 4.9, 5.0]}, "highest_power_factor_over_relaxation_time_1e10_W_per_m_K2_s": {"300 K": 22, "600 K": 52, "900 K": 64}, "doping_at_that_power_factor_per_cm3": {"300 K": 1e+21, "600 K": 1e+21, "900 K": 1e+21}, "seebeck_coefficient_at_that_power_factor_microvolt_per_K": {"300 K": 128, "600 K": 209, "900 K": 253}, "gap_of_these_bands_eV": 3.75}, "structure": {"cell": {"a": 5.149, "b": 9.828, "c": 3.069}, "sites": [["Mg", "4g", 0.0191, 0.288, 0], ["Sn", "2b", 0, 0, 0.5], ["O", "4g", 0.2903, 0.5886, 0], ["O", "4h", 0.2196, 0.8243, 0.5]], "relaxed_in": "r²SCAN", "starting_structure": "a calculated one from the Materials Project"}, "ground_state": {"method": "r²SCAN", "program": "dft", "energy_above_hull_meV_per_atom": 43, "magnetic_order": "none"}, "notes_on_the_results": {"notes": ["The bands have a gap of 3.75 eV, against a gap of 3.74 eV without spin–orbit coupling.", "Within 0.3 eV of their top, the valence bands have maxima at Γ (one valley), at the zone-boundary point k = (0, 0, 0.5) (one valley, 0.03 eV lower), at the zone-boundary point k = (0.5, 0, 0) (one valley, 0.20 eV lower) and at a point near k = (0, 0, 0.08) (2 valleys, 0.23 eV lower). Here k is in the reciprocal axes of the conventional cell. Valleys with a barrier of under 15 meV between them count as one. Where two bands cross, the interpolation can make the crossing look like a valley.", "The sums count the calculated bands' states within 1.2 eV of the band edges, with BoltzTraP2's limit on the Fermi function's argument (fd._FD_XMAX) set to 60. For the second set, our script finds the mean squared velocity at each energy in bins of 0.005 meV, on up to eight randomly shifted k-meshes.", "BoltzTraP2 interpolated the bands from 683 k-points that symmetry leaves distinct, and misses further points near the edges by about 1 meV. The crystal's lattice planes lie up to 9.8 Å apart, so each k-point near a band edge was put on a line of 12 across the zone, at right angles to those planes. As a check, the sums were repeated with lines of half as many, and with a Fourier series that is smoother from one line to the next, each time with other random shifts. That changes the given tables of Seebeck coefficients and conductivities by 4% or less, with a coefficient's size taken as at least 86 μV/K and at most 500.", "The highest power factor is sought among the dopings of 10¹⁷ to 10²¹ per cm³ that give the coefficient the carriers' own sign, and leave the Fermi level within 0.5 eV of the gap. At 300, 600 and 900 K it is still rising at one of those limits.", "The remaining notes are on the crystal's structure and ground state.", "The crystal's relaxation moved far from the starting structure.", "The crystal lies 43 meV per atom above another structure of this formula, one from Alexandria in space group P4_122."]}, "run_times": {"this_property": ["r²SCAN+SOC single point with band energies, 3 runs (14 atoms, 64 k-points): from 13 s (bands at 40 k-points) to 35 s (bands at 152 k-points) on 16 vCPUs, summing to 68 s.", "r²SCAN+SOC single point with band energies, 2 runs (14 atoms, 64 k-points): 26 s (bands at 235 k-points) and 69 s (bands at 234 k-points) on 16 vCPUs (Intel Xeon).", "BoltzTraP2, band interpolation and Boltzmann transport, 3 runs (14 atoms, 14 bands): from 22 s to 25 s (both of those: 683 irreducible k-points) on 4 vCPUs (AMD EPYC), summing to 70 s.", "BoltzTraP2, band interpolation and search for valleys (14 atoms, 14 bands, 220 irreducible k-points): 3 s on 4 vCPUs (AMD EPYC).", "Together these used 48 vCPU-minutes."]}}